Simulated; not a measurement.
{"formula": "CsRbOs2O8", "space_group": "C2/m", "property": "effective masses", "method": {"name": "r²SCAN+rVV10 without spin–orbit coupling or phonons, as the bare bands' conductivity masses, averaged over each edge's carriers at 300 K", "program": "The DFT code and BoltzTraP2 26.3.1"}, "notes": ["A carrier's mass is the harmonic mean over directions.", "The distance to the next band is the least at one k-point, among the states within 0.1 eV of the edge.", "A density-of-states mass is that of one band with both spins which would hold as many carriers.", "Spin–orbit coupling on its heavy atoms can change the masses markedly.", "The moments are held in their order, which a real crystal may have lost at 300 K. Another order, even of nearly the same energy, can halve or double a heavy mass.", "Values are capped at 50 mₑ. A heavier mass is only rough, and the interpolation's noise can make it far too light.", "Coordinates of k are in the reciprocal axes of the conventional cell.", "The remaining notes are on the crystal's structure and ground state.", "Without a U, the gap in r²SCAN+rVV10 of a compound with moments on an open d shell can be several times too narrow.", "The magnetic orders were compared without spin–orbit coupling, which is strong on Os, and can change which is lowest.", "r²SCAN+rVV10 can choose the wrong magnetic order, or give one to a crystal that really has none."], "caution": "Some of these results are doubtful; see the notes after them.", "structure": {"cell": {"a": 10.835, "b": 6.119, "c": 8.903, "beta": 90.16}, "sites": [["Cs", "2a", 0, 0, 0], ["Rb", "2c", 0, 0, 0.5], ["Os", "4i", 0.3282, 0, 0.7963], ["O", "4i", 0.1756, 0, 0.7346], ["O", "4i", 0.3217, 0, 0.9918], ["O", "8j", 0.0918, 0.2732, 0.2704]], "relaxed_in": "r²SCAN+rVV10", "starting_structure": "a calculated one from the Alexandria database"}, "values": {"electron_mass_mₑ": 7.0, "electron_masses_by_direction_mₑ": {"along b": 3.8, "along [10−1]": 6.7, "at 12° from [101]": "over 50"}, "electron_density_of_states_mass_mₑ": 5.0, "effective_density_of_conduction_states_at_300_K_per_cm3": 2.8e+20, "conduction_bottom_at": "zone-boundary point k = (1, 0, 0)", "distance_to_the_next_conduction_band_of_its_spin_eV": 0.0, "distance_to_the_conduction_bottom_of_the_other_spin_eV": 0.33, "hole_mass_mₑ": 11, "hole_masses_by_direction_mₑ": {"along a": 6.5, "along b": 9.1, "along c": "over 50"}, "hole_density_of_states_mass_mₑ": 8.8, "effective_density_of_valence_states_at_300_K_per_cm3": 6.6e+20, "valence_top_at": "zone-boundary point k = (1, 0, 0)", "distance_to_the_next_valence_band_of_its_spin_eV": 0.0, "distance_to_the_valence_top_of_the_other_spin_eV": "over 3"}, "ground_state": {"method": "r²SCAN+rVV10", "program": "dft", "energy_above_hull_meV_per_atom": 85, "magnetic_order": "ferromagnetic", "kind_of_order_is_decided_in_this_method": false}, "notes_on_the_results": {"notes": ["Electrons, whose edge lies at the zone-boundary point k = (1, 0, 0): 3.79 mₑ along b, 6.70 along [10−1] and 79 at 12° from [101], with a harmonic mean of 7.04. Their density-of-states mass, that of one band with both spins which would hold as many carriers as all their valleys do, is 4.99 mₑ. At the edge's own wavevector, the next band of its spin lies 0.15 eV higher. Among the states within 0.1 eV of the edge, that vertical distance falls to zero. The other spin's edge lies about 0.33 eV higher.", "Holes, whose edge lies at the zone-boundary point k = (1, 0, 0): 6.47 mₑ along a, 9.08 along b and 86 along c, with a harmonic mean of 10.9. Their density-of-states mass, that of one band with both spins which would hold as many carriers as all their valleys do, is 8.81 mₑ. At the edge's own wavevector, the next band of its spin lies 0.01 eV lower. Among the states within 0.1 eV of the edge, that vertical distance falls to zero. The other spin's edge lies about 3.29 eV lower.", "The gap of these bands, 0.18 eV, is well under HSE06's, 1.50, but HSE06 can overstate the gaps of such compounds, so either may be the nearer.", "The real crystal may be a metal, without these band edges.", "The remaining notes are on the crystal's structure and ground state.", "The crystal's relaxation began in space group P-3m1 with 12 atoms in the primitive cell, and didn't keep that symmetry.", "The magnetic order is undecided, since the lowest states are too close to rank with confidence."], "on_the_method": {"known_error": "We have no test on magnets or on bands as narrow as its electrons' and holes', whose masses depend strongly on the functional, and whose real carriers often hop as small polarons."}}, "run_times": {"this_property": ["r²SCAN+rVV10 single point with band energies, 5 runs (12 atoms, 144 k-points, spin-polarised): from 11 s (bands at 1 k-point) to 51 s (bands at 320 k-points) on 16 vCPUs, summing to 2.2 min.", "BoltzTraP2, band interpolation and Boltzmann transport (12 atoms, 6 bands, 294 irreducible k-points): 3 s on 4 vCPUs (AMD EPYC).", "Together these used 35 vCPU-minutes."]}}